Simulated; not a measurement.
{"formula": "Nb3NiAl3Ge2", "space_group": "P-62m", "property": "optical response and colour of a metal", "method": {"name": "r²SCAN", "program": "dft", "known_error": "In our tests on 21 metals, its reflectance near 633 nm missed the measured one by 4 percentage points in the median, but by 19 to 28 in copper, TiN and AuAl₂, and in an earlier test by 38 in VN."}, "notes": ["The spectrum is that of independent particles, without local fields or spin–orbit coupling. The free electrons' damping isn't calculated, but taken as 0.1 eV. The transitions between bands are smeared by 0.1 eV, and their lifetimes, which would smooth peaks and dips, are left out.", "A reflectance is a flat surface's at normal incidence, and the colour is that of its mirror reflection in daylight. They and ε are means over polarisations. The film is free-standing and has that mean ε, and the sunlight is AM1.5G. The sphere is far smaller than the wavelength, and a value for a range is a mean over photon energy. The dip is the lowest clear local minimum from 390 to 750 nm, and its place is only rough.", "The lowest plasmon is taken as the first energy at which ε₁ rises through zero with an ε₂ under 2, or under 5 if that zero is sharp. The strongest peak of energy loss can lie far higher. Over 8 eV ε₁ often grazes zero, so the plasmon can be many eV wide, and another zero could have counted. Its energy hasn't been tested against measurement."], "values": {"unscreened_plasma_energy_of_free_electrons_eV": 2.03, "least_unscreened_plasma_energy_over_polarisations_eV": 1.85, "polarisation_of_plasmon_and_onset": "along c", "lowest_plasmon_eV": 19.07, "interband_onset_eV": null, "reflectance_percent": {"450 nm": 52, "550 nm": 49, "633 nm": 51, "650 nm": 55}, "permittivity_at_633_nm": {"ε1": 0.03, "ε2": 17}, "dip_in_reflectance": {"wavelength_nm": 610, "reflectance_percent": 48}, "interband_ε2": {"0.5 eV": 50, "0.75 eV": 35, "1 eV": 36, "1.25 eV": 37, "1.5 eV": 47, "2 eV": 17, "3 eV": 17, "5 eV": 16}, "colour_CIELAB": {"L*": 76, "a*": 2, "b*": -2, "C*": 2}, "sunlight_absorbed_by_an_opaque_piece_percent": 44, "daylight_through_a_10_nm_film_percent": 24, "width_of_hyperbolic_range_eV": 0.0, "absorption_of_a_small_sphere_in_water_um2_per_um3": {"400 to 700 nm": 13, "700 to 1350 nm": 3.2}, "mean_interband_ε2_from_800_to_2500_nm": 39}, "structure": {"cell": {"a": 6.645, "c": 3.569}, "sites": [["Nb", "3f", 0.4002, 0, 0], ["Ni", "1a", 0, 0, 0], ["Al", "3g", 0.7565, 0, 0.5], ["Ge", "2d", "1/3", "2/3", 0.5]], "relaxed_in": "r²SCAN", "starting_structure": "a calculated one from the Alexandria database"}, "ground_state": {"method": "r²SCAN", "program": "dft", "energy_above_hull_meV_per_atom": 86, "magnetic_order": "none"}, "notes_on_the_results": {"notes": ["The free electrons' plasma energy is 2.03 eV (1.8 across c and 2.4 along c). The plasmon is given for light polarised along c, where the crystal conducts best. That polarisation's ε₁ first rises through zero at 0.20 eV, but with an ε₂ of 120 that is too damped to count as a plasmon. The lowest zero that is sharp, or has little loss, is the plasmon at 19.07 eV.", "Up to 8 eV, the mean ε₂ of the transitions between bands has local peaks of 47 at 1.5 eV and 17 at 4.7 eV. For light polarised along c, the ε₂ of the transitions between bands is already over 1 at 0.3 eV, the lowest energy that is looked at, so no onset is given. A clear window, in which it stays under 1 just above the plasmon, is looked for only where the plasmon lies under 5 eV.", "At 633 nm, by axis, ε is −0.36 + 17i across c and 0.82 + 16i along c.", "Between 0.5 and 5 eV, a small sphere of it in water absorbs with its most prominent peak at 3.76 eV, where its cross-section for each volume is 28 μm² per μm³ and ε is 2.0 + 10i for the polarisation that absorbs most. The sphere's plasmon needs ε₁ near −3.5 and a small ε₂.", "From 4.69 eV to 5.13 eV, ε₁ is negative for one polarisation and positive for another, and that is the widest of several such stretches. But to count as hyperbolic it has to be larger in size than ε₂ in both, and no such range is 0.05 eV wide. Within that stretch it comes nearest at 4.81 eV, where ε is 3.8 + 16i across c and −4.1 + 17i along c."]}, "run_times": {"this_property": ["r²SCAN single point with independent-particle optics (9 atoms, 588 k-points, 110 bands, k·p interpolation between the k-points): 1.8 min on 4 vCPUs (Intel Xeon)."]}}